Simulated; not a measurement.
{"formula": "Ba2PuTiO6", "space_group": "Fm-3m", "property": "magnetic ground state among collinear orders", "method": {"name": "r²SCAN+U (U = 1 eV on Pu and 1.4 eV on Ti)", "program": "dft", "known_error": "Our tests don't give its error for the magnetic order of a compound of Np or Pu, and it can choose the wrong order, or give one to a crystal that really has none."}, "notes": ["The moments are spins alone, and a site's is that within a sphere whose radius is about 0.4 of its atom's shortest bond.", "The values with spin–orbit coupling rest on a further run, with no atom moved and the spins started along c. All the others leave it out. A small change in an actinide's spin doesn't show that the coupling matters little.", "The moments on plutonium are the spins alone, without the orbital moment, which opposes the spin and is usually as large or larger. The real moments on plutonium, and their order, may be quite different, or they may vanish.", "With spin–orbit coupling a gap in r²SCAN+U is usually too narrow, so it needn't be nearer the real one than the gap without."], "caution": "Some of these results are doubtful; see the notes after them.", "values": {"magnetic_order": "ferromagnetic", "kind_of_order_is_decided_in_this_method": false, "net_moment_μB_per_formula_unit": 4.0, "magnetisation_T": 0.32, "site_moments_μB": {"Pu": 3.53}, "with_spin_orbit": {"sizes_of_spin_moments_μB": {"Pu": 3.35}, "net_spin_moment_μB_per_formula_unit": 3.84}, "without_it_on_the_same_k_points": {"sizes_of_spin_moments_μB": {"Pu": 3.53}, "net_spin_moment_μB_per_formula_unit": 4.0}, "list_of_orders": [{"order": "spins opposed in 2/3 of the Pu–Pu pairs at 5.92 Å and 1/3 at 5.95 Å", "energy_meV_per_magnetic_atom": 0.0}, {"order": "parallel spins", "energy_meV_per_magnetic_atom": 0}, {"order": "spins opposed in 1/3 of the Pu–Pu pairs at 5.92 Å and 1/6 at 5.95 Å", "energy_meV_per_magnetic_atom": 0.0}, {"order": "spins opposed in 2/3 of the Pu–Pu pairs at 5.92 Å and 2/3 at 5.95 Å", "energy_meV_per_magnetic_atom": 0.1}]}, "structure": {"cell": {"a": 8.395}, "sites": [["Ba", "8c", 0.25, 0.25, 0.25], ["Pu", "4a", 0, 0, 0], ["Ti", "4b", 0.5, 0.5, 0.5], ["O", "24e", 0.264, 0, 0]], "relaxed_in": "r²SCAN+U (U = 1 eV on Pu and 1.4 eV on Ti)", "starting_structure": "a calculated one from the Open Quantum Materials Database"}, "ground_state": {"method": "r²SCAN+U", "program": "dft", "energy_above_hull_meV_per_atom": 12}, "notes_on_the_results": {"notes": ["By their coarse meshes of k-points, the list's energies can be several meV off.", "The lowest orders that were compared lie within 1 meV per magnetic atom of each other, so in this method the crystal would order only below about 10 K, if at all, unless other pairs of spins couple more strongly.", "The magnetic order is undecided, since the lowest states are too close to rank with confidence. One of them has opposed spins and no net moment, and the values are for another.", "No state is clearly lower than this one, of those found from five collinear starts. The list's distances and energies, per Pu, are from rougher runs with fewer k-points, on the structure relaxed from parallel spins. With the full k-points, and relaxed only where that promised a gain, the best other state lies 0.1 meV per Pu lower. That is so slight that parallel spins are shown by convention. The gap depends on the order: in r²SCAN+U and on the same k-points, another state, with opposed spins and no net moment, has a gap that is 0.17 eV wider. In the rougher runs, an opposed order at +0.2 meV per Pu has a gap in r²SCAN+U that is 0.28 eV wider than parallel spins'. The list leaves out further states, from +0.2 up.", "An order of the f orbitals strains the crystal by up to 0.5% and shifts atoms by up to 0.02 Å, which is averaged out in the structure that is given.", "The electrons with a U may settle in several states, and this is the lowest that a search found in this cell. The orbitals with a U have less symmetry than the starting structure, and the atoms were free to follow. A run that starts from free atoms' orbitals, with high parallel spins, ends instead in another insulating state. That lies 6 meV per atom above the lowest state that a search of the orbitals finds, with both on a starting guess that a learned potential had relaxed and DFT hadn't."]}}